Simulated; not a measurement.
{"formula": "KAuPaTe4", "space_group": "P2_1/m", "property": "electric field gradients and quadrupole couplings", "method": {"name": "r²SCAN+rVV10", "program": "dft", "known_error": "These runs use's own PAW data, which differ from the ground state's."}, "notes": ["The gradients are for atoms at rest. Vzz is the tensor's principal value of largest size. A coupling is the size of eQVzz/h, for the isotope's tabulated quadrupole moment Q (Stone, IAEA, INDC(NDS)-0833, 2021). A site's number counts its element's sites in the structure's order.", "Spin–orbit coupling is left out, which can move the gradients at and beside Au, Pa and Te. In our tests it moved some heavy elements' by next to nothing, and Bi's in Bi₂Se₃ by over half.", "The remaining notes are on the crystal's structure and ground state.", "Few compounds of Pa have been made, so a missing competing phase is likelier than usual.", "DFT can miss strong correlation in the 5f bands of protactinium, so the real states at the Fermi level may be quite different."], "caution": "Some of these results are doubtful; see the notes after them.", "values": {"sites": {"K": {"Vzz_1e21_V_per_m2": 0.81, "asymmetry": 0.34, "isotope": "39K", "quadrupole_coupling_size_MHz": 1.19, "highest_NQR_line_MHz": 0.606}, "Au": {"Vzz_1e21_V_per_m2": -18.5, "asymmetry": 0.87, "Vzz_axis": "towards a neighbouring Te", "isotope": "197Au", "quadrupole_coupling_size_MHz": 245, "highest_NQR_line_MHz": 137}, "Pa": {"Vzz_1e21_V_per_m2": null}, "Te1": {"Vzz_1e21_V_per_m2": 36.3, "asymmetry": 0.04}, "Te2": {"Vzz_1e21_V_per_m2": 14.3, "asymmetry": 0.91}, "Te3": {"Vzz_1e21_V_per_m2": 43.3, "asymmetry": 0.49}}}, "structure": {"cell": {"a": 7.613, "b": 6.279, "c": 9.843, "beta": 111.96}, "sites": [["K", "2e", 0.2038, 0.25, 0.0561], ["Au", "2e", 0.7291, 0.25, 0.6946], ["Pa", "2e", 0.2794, 0.25, 0.5652], ["Te", "2e", 0.5539, 0.25, 0.8793], ["Te", "2e", 0.5608, 0.25, 0.3994], ["Te", "4f", 0.0364, 0.5086, 0.7063]], "relaxed_in": "r²SCAN+rVV10", "starting_structure": "a calculated one from the Alexandria database"}, "ground_state": {"method": "r²SCAN+rVV10", "program": "dft", "energy_above_hull_meV_per_atom": 39, "magnetic_order": "none"}, "notes_on_the_results": {"notes": ["In 10²¹ V/m², Vzz comes out as +22.1 (asymmetry 0.48) at Pa. That isn't given as a value, since the f shell may be partly filled, and this calculation can't be relied on for which of its orbitals are filled.", "By Löwdin's projections in the DFT code, Au's d orbitals hold 9.69 electrons, and dxy + dx²−y² − (dxz + dyz)/2 − dz² is +0.03, with z along the axis of Vzz. These counts move charge from anions to cations, so they compare only between sites with like neighbours, and to about 0.03 electron. A positive imbalance makes Vzz more positive, but uneven p orbitals, which aren't counted, often outweigh it.", "The gradient at Au is less sure than the known error says. Those of linear gold(I) were 11 to 38% too small, and those of square-planar gold(III) up to 1.9 mm/s off, most of all where the measured one is near zero.", "At K, Te1, Te2 and Te3, a coarser mesh of k-points may change the gradient by up to a quarter, or by 0.04 × 10²¹ V/m² where it is small.", "Where the asymmetry is near 1, Vzz's sign and axis say little.", "The remaining notes are on the crystal's structure and ground state.", "Spin–orbit coupling takes the ground state's density of states at the Fermi level from 0.22 to 0.38 per eV per atom."]}, "run_times": {"this_property": ["r²SCAN+rVV10 single point with electric field gradients (14 atoms, 490 k-points): 63 s on 16 vCPUs (Intel Xeon).", "r²SCAN+rVV10 single point with electric field gradients on a coarser k-mesh as a check (14 atoms, 216 k-points): 97 s on 4 vCPUs (Intel Xeon).", "r²SCAN+rVV10 single point (14 atoms, 216 k-points): 63 s on 16 vCPUs (Intel Xeon).", "Together these used 40 vCPU-minutes."]}}